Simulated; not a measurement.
{"formula": "BaSc2O(BO3)2", "space_group": "R32", "property": "Pockels effect", "method": {"name": "r²SCAN perturbation theory for χ⁽²⁾, the Raman tensors, the Born charges and the vibrations at Γ, in a clamped cell at 0 K and at low optical frequency", "program": "The DFT code, with our own scripts for combining those by Veithen, Gonze and Ghosez's formula", "known_error": "In our tests on ten bulk crystals with gaps over 1.5 eV in r²SCAN, a main entry was typically 16% from the measured one and 0.6 to 1.3 times it, but three or four times off against films of AlN and GaN, and other entries were rougher."}, "notes": ["r is in Voigt's notation, with x along a and z along c. Symmetry gives the entries that aren't listed, and all change sign in the inverted crystal.", "Each largest value is over all polarisations of the light and directions of the field. The field's sense, which isn't given, is the one that makes r positive, and its parts' signs follow that.", "A field E changes the refractive index n by −n³rE/2.", "The remaining notes are on the crystal's structure and ground state.", "The gap in r²SCAN is typically 20 to 30% too narrow, by our tests."], "structure": {"cell": {"a": 5.264, "c": 26.595}, "sites": [["Ba", "3a", 0, 0, 0], ["Sc", "6c", 0, 0, 0.4289], ["B", "6c", 0, 0, 0.27], ["O", "3b", 0, 0, 0.5], ["O", "18f", 0.0475, 0.441, 0.9379]], "relaxed_in": "r²SCAN", "starting_structure": "a calculated one from the Open Quantum Materials Database"}, "values": {"largest_r_pm_per_V": 2.73, "largest_n3r_pm_per_V": 11.7, "largest_n3r_over_the_permittivity_along_the_field_pm_per_V": 1.79, "of_the_largest_r": {"light_polarised": "along a", "field": "along a", "electrons_part_pm_per_V": 1.57, "ions_part_pm_per_V": 1.15, "clamped_permittivity_along_the_field": 6.54, "vibrations_that_give_most": [{"frequency_cm-1": 390, "part_pm_per_V": 0.62, "kinetic_energy": "54% on O and 42% on Sc"}, {"frequency_cm-1": 104, "part_pm_per_V": 0.23, "kinetic_energy": "66% on O and 22% on Ba"}, {"frequency_cm-1": 214, "part_pm_per_V": -0.22, "kinetic_energy": "85% on O and 12% on Sc"}]}, "r_pm_per_V": {"r11": -2.73, "r41": -0.03}, "electrons_parts_pm_per_V": {"r11": -1.57, "r41": 0.0}, "ions_parts_pm_per_V": {"r11": -1.15, "r41": -0.03}, "refractive_indices_for_light_polarised": {"across c": 1.626, "along c": 1.619}}, "ground_state": {"method": "r²SCAN", "program": "dft", "energy_above_hull_meV_per_atom": 137, "magnetic_order": "none"}, "notes_on_the_results": {"notes": ["The electrons' response keeps r²SCAN's own gap, which is about 4.6 eV on its k-mesh, though a mesh can miss the band edges. The cell is clamped, as above its acoustic resonances, so the part that a piezoelectric strain adds is left out.", "The product n³r is largest for about the same light and field as r.", "The ratio of n³r to the clamped permittivity along the field is largest for about the same light and field as r."]}, "run_times": {"this_property": ["r²SCAN DFPT Raman tensors and χ⁽²⁾ with their ground state (12 atoms, 3×3×3 k-mesh, 4×4×4 k-mesh for the density and further k-points of its own for the field's response): 33 s on 16 vCPUs (Intel Xeon).", "r²SCAN DFPT Γ-point phonons, permittivity and Born charges with their ground state (12 atoms, 49 k-points, further k-points of its own for the field's response): 34 s on 16 vCPUs (Intel Xeon).", "Together these used 18 vCPU-minutes."]}}